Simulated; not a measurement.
{"material": "amorphous W₆₈Si₃₂", "nominal_atomic_percent": {"Si": 32.0, "W": 68.0}, "how_its_cells_were_made": "The learned potential PET-MAD-S 1.6 cooled 6 melts of about 100 atoms (starting temperature 2900 to 3300 K) at 31 to 36 K/ps, with its pressure corrected to DFT's, to 45% of their starting temperature, and then to 300 K in a few ps. VASP, in r²SCAN at one k-point, without spin, then relaxed each glass's atoms and volume at 0 K. So fast a quench leaves more disorder than a real glass has, and the composition may really crystallise or unmix.", "cell": "Number 3 of 6. One cell's values scatter about the glass's.", "atoms_in_the_cell": {"Si": 32, "W": 68}, "structure": {"method": "A learned potential's quench, relaxed in r²SCAN by VASP.", "cubic_cell_side_angstrom": 11.496, "positions_angstrom": {"Si": [[1.52, 8.98, 5.96], [3.28, 0.39, 5.67], [4.41, 2.44, 4.0], [0.47, 10.87, 7.71], [5.33, 6.22, 4.81], [5.09, 10.5, 8.88], [2.21, 10.43, 3.3], [3.99, 8.26, 6.26], [10.94, 4.74, 2.22], [5.89, 5.83, 7.39], [9.85, 9.79, 1.9], [8.2, 3.95, 10.0], [1.12, 4.04, 4.08], [6.93, 11.15, 4.15], [9.69, 7.3, 5.01], [10.22, 4.84, 6.89], [11.01, 0.82, 9.38], [7.22, 9.42, 7.97], [1.22, 7.75, 10.46], [7.01, 0.49, 0.47], [7.73, 7.46, 9.99], [8.38, 2.76, 7.31], [0.76, 4.16, 10.43], [4.47, 3.46, 10.44], [3.68, 6.43, 10.26], [9.47, 6.29, 11.31], [4.96, 10.56, 0.15], [9.92, 11.12, 11.33], [3.04, 11.48, 9.72], [4.7, 4.91, 0.93], [1.23, 1.94, 7.83], [9.37, 7.74, 7.85]], "W": [[0.38, 6.1, 0.44], [8.56, 2.19, 4.7], [1.67, 3.81, 1.38], [0.01, 1.67, 0.14], [6.66, 10.05, 1.96], [6.03, 4.21, 3.14], [4.52, 11.47, 3.45], [10.36, 9.46, 6.15], [7.17, 9.98, 10.41], [0.74, 0.14, 5.22], [2.52, 7.15, 8.11], [6.21, 3.07, 8.52], [4.9, 3.96, 5.98], [5.16, 7.98, 8.58], [5.31, 10.45, 6.32], [2.71, 0.13, 0.81], [10.52, 3.22, 8.81], [2.75, 5.83, 5.8], [9.05, 1.28, 1.6], [7.21, 7.72, 6.2], [0.07, 9.03, 3.83], [2.35, 2.25, 10.29], [2.12, 1.63, 3.35], [11.01, 2.37, 2.88], [6.73, 3.02, 0.32], [1.0, 6.37, 3.26], [8.03, 8.04, 1.14], [8.44, 9.11, 3.83], [4.06, 2.42, 1.39], [9.89, 11.43, 4.06], [6.16, 1.63, 5.7], [10.28, 8.65, 11.09], [5.64, 8.78, 4.27], [3.97, 1.58, 7.84], [10.16, 4.87, 4.45], [0.37, 6.71, 6.14], [7.74, 6.48, 3.66], [10.15, 7.21, 2.31], [0.27, 11.41, 2.07], [5.57, 7.88, 11.39], [8.13, 10.87, 6.16], [5.34, 6.9, 2.36], [11.3, 2.64, 5.65], [3.21, 9.04, 10.53], [6.54, 1.61, 2.69], [1.16, 4.55, 7.66], [3.96, 9.26, 1.91], [11.03, 6.11, 9.22], [8.53, 3.82, 2.6], [2.88, 6.74, 1.13], [0.81, 10.44, 10.37], [7.52, 4.58, 5.67], [7.31, 5.56, 0.83], [1.16, 8.87, 1.37], [5.29, 1.11, 10.31], [2.86, 10.09, 7.69], [0.23, 8.53, 8.36], [2.98, 7.8, 3.94], [8.56, 1.44, 10.18], [8.26, 5.56, 8.22], [9.93, 3.8, 0.25], [2.52, 2.94, 5.91], [6.93, 0.54, 8.15], [3.7, 4.72, 8.36], [9.51, 10.29, 8.88], [6.04, 5.45, 9.98], [10.0, 0.85, 7.09], [3.41, 4.84, 3.31]]}}, "density": {"method": "The volume that VASP's r²SCAN gave after the learned potential's quench.", "known_error": "Against 31 measured amorphous metals it was 3% high on average, and its root-mean-square error in a change was 9%.", "g_per_cm3": 14.6}, "resistivity": {"method": "Calculated by the Kubo–Greenwood formula, in r²SCAN without spin, by our plane-wave PAW DFT code, at 500 eV on a shifted 3×3×3 mesh. The formula's delta function is broadened to a half-width of 0.1 eV at 1/e of its height. The conductivity is averaged over the axes. The structure is VASP's relaxed one, with no thermal motion, so the temperature enters only by the Fermi function. Spin–orbit coupling, localisation beyond the cell, and a real sample's impurities, voids and surfaces are left out.", "known_error": "It narrowly missed our bar on 93 measured amorphous metals with under 40% of Mn, Fe and Co. It was about 10% low on average, and the root-mean-square error of the logarithm was 26% (32% among films), against 53% for one constant. By a split made afterwards, the 71 that are based on transition metals give 21% against 28%, with 83% of clearly different pairs in the right order, where our bar is 85%. All ten that measure over 300 µΩ cm came out at 0.4 to 0.7 of that. Only one of the 93 held nitrogen, and none was a boride or phosphide of an early transition metal.", "at_300_k_microohm_cm": 160.0, "at_other_broadenings_microohm_cm": {"0.05 eV": 160.0, "0.2 eV": 161.0, "0.4 eV": 155.0}, "notes_on_the_results": {"cautions": ["Among the checked alloys that were calculated at 100 to 200 µΩ cm, one constant did as well as this method (22%), so a small difference from another such alloy may not be real."]}}, "density_of_states": {"method": "Our sums over the same levels, in r²SCAN without spin, by our plane-wave PAW DFT code, each broadened by exp(−x²/s²) with s = 0.15 eV, and counting both spins.", "known_error": "It wasn't checked against measurements. A measured Sommerfeld coefficient is larger than the bare one, by the electrons' coupling to vibrations and spins.", "at_the_fermi_level_per_ev_and_atom": 0.53}, "run_times": ["r²SCAN ground state and Kubo–Greenwood sums in our DFT code (100 atoms): 165 s on 16 vCPUs (AMD EPYC)."]}